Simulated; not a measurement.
{"series": "Single impacts of Ar on TiN(111), with a full layer of O in the places of the next N, and H on one O in three, along the normal, aimed at point 1 of an evenly scattered sequence", "what_changes": "the impact's energy", "about": "These values are gathered from the members' own records, and the series may have further members that aren't given here. A pair of members is compared in the methods that have both. The methods disagree on it if two put it in opposite orders, each by more than any stated margin, and it's otherwise too close to tell if one is within that margin. Signs are counted likewise. A percentage is null where the mean size is within the margin. Agreement between methods doesn't show that they're right.", "quantities": [{"quantity": "the share of its energy that the projectile takes away, in %", "methods_and_checks": ["Each value is from one trajectory of a neutral atom into a slab at rest, by Born–Oppenheimer dynamics in VASP in the functional that is named. It hasn't been checked against measurements. The periodic cells are small, which can change what leaves and the damage. Such cells were tested against much larger ones with Ar, on a learned potential. Where either cell lost an atom off its top, both lost as many in about 70%. The counts of broken bonds differed by 28% of their mean. Bonds are judged by distance."], "members": [{"member": "25 eV", "note": "In r²SCAN: The Ar is reflected, and keeps 3.30 eV (13.2% of its energy). Nothing else leaves within 386 fs. No bond is left broken or new.", "r²SCAN": 13.2}, {"member": "50 eV", "note": "In r²SCAN: The Ar is reflected, and keeps 5.10 eV (10.2% of its energy). Nothing else leaves within 287 fs. Once relaxed, atoms of the slab that have moved by over 1 Å: 1 H (it began 2.1 Å above the host's top). The furthest move is 2.90 Å. Bonds between its remaining atoms that are broken: 1 O–H. New ones: 1 O–H (0.97 Å). That is only a rearrangement, within 0.2 eV of the untouched slab's energy. Its own record lists a doubt.", "r²SCAN": 10.2}]}, {"quantity": "the projectile's greatest depth beneath the host's highest atom, in Å", "methods_and_checks": ["Each value is from one trajectory of a neutral atom into a slab at rest, by Born–Oppenheimer dynamics in VASP in the functional that is named. It hasn't been checked against measurements."], "members": [{"member": "25 eV", "r²SCAN": -1.16}, {"member": "50 eV", "note": "Its own record lists a doubt.", "r²SCAN": -0.49}]}, {"quantity": "the greatest kinetic energy of any of the slab's atoms, in eV", "methods_and_checks": ["Each value is from one trajectory of a neutral atom into a slab at rest, by Born–Oppenheimer dynamics in VASP in the functional that is named. It hasn't been checked against measurements."], "members": [{"member": "25 eV", "r²SCAN": 4.75}, {"member": "50 eV", "note": "Its own record lists a doubt.", "r²SCAN": 13.34}]}, {"quantity": "the potential energy at the step with the greatest force on the projectile, in eV", "methods_and_checks": ["Single points in VASP on structures from one r²SCAN trajectory for each member, counted from the slab at rest and the projectile far away. All the methods share those structures, and what an impact leaves is partly chance, so their agreement doesn't make a jump between members a trend. No such energy has been checked against a measurement."], "members": [{"member": "25 eV", "r²SCAN": 15.54, "r²SCAN+rVV10": 15.29, "PBEsol": 14.54, "RPBE": 16.57}, {"member": "50 eV", "note": "Its own record lists a doubt.", "r²SCAN": 24.51, "r²SCAN+rVV10": 24.26, "PBEsol": 23.09, "RPBE": 25.45}], "agreement": {"margin": 0.2, "all methods": {"on_each_member's_sign": {"agree": 2, "disagree": 0}, "on_each_pair's_order": {"agree": 1, "disagree": 0}}, "r²SCAN+rVV10 against r²SCAN": {"on_each_member's_sign": {"agree": 2, "disagree": 0}, "on_each_pair's_order": {"agree": 1, "disagree": 0}, "mean_difference": -0.25, "mean_absolute_difference_as_percent_of_the_mean_size": 1.2, "mean_absolute_difference_in_changes_between_members_as_percent_of_their_mean_size": 0.0}, "PBEsol against r²SCAN": {"on_each_member's_sign": {"agree": 2, "disagree": 0}, "on_each_pair's_order": {"agree": 1, "disagree": 0}, "mean_difference": -1.21, "mean_absolute_difference_as_percent_of_the_mean_size": 6.0, "mean_absolute_difference_in_changes_between_members_as_percent_of_their_mean_size": 4.7}, "RPBE against r²SCAN": {"on_each_member's_sign": {"agree": 2, "disagree": 0}, "on_each_pair's_order": {"agree": 1, "disagree": 0}, "mean_difference": 0.985, "mean_absolute_difference_as_percent_of_the_mean_size": 4.9, "mean_absolute_difference_in_changes_between_members_as_percent_of_their_mean_size": 1.0}}}]}